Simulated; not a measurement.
{"formula": "Al5As2PSe3", "space_group": "Pmm2", "property": "Pockels effect", "method": {"name": "r²SCAN perturbation theory for χ⁽²⁾, the Raman tensors, the Born charges and the vibrations at Γ, in a clamped cell at 0 K and at low optical frequency", "program": "The DFT code, with our own scripts for combining those by Veithen, Gonze and Ghosez's formula", "known_error": "In our tests on ten bulk crystals with gaps over 1.5 eV in r²SCAN, a main entry was typically 16% from the measured one and 0.6 to 1.3 times it, but three or four times off against films of AlN and GaN, and other entries were rougher."}, "notes": ["r is in Voigt's notation, with x, y and z along a, b and c. Symmetry gives the entries that aren't listed, and all change sign in the inverted crystal.", "Each largest value is over all polarisations of the light and directions of the field. The field's sense, which isn't given, is the one that makes r positive, and its parts' signs follow that.", "A field E changes the refractive index n by −n³rE/2.", "The remaining notes are on the crystal's structure and ground state.", "The gap in r²SCAN is typically 20 to 30% too narrow, by our tests."], "values": {"largest_r_pm_per_V": 1.51, "largest_n3r_pm_per_V": 25.3, "largest_n3r_over_the_permittivity_along_the_field_pm_per_V": 2.71, "of_the_largest_r": {"light_polarised": "at θ = 49° from z and φ = 0° from x", "field": "at θ = 58° from z and φ = 0° from x", "electrons_part_pm_per_V": 1.79, "ions_part_pm_per_V": -0.28, "clamped_permittivity_along_the_field": 9.43, "vibrations_that_give_most": [{"frequency_cm-1": 54, "part_pm_per_V": 0.28, "kinetic_energy": "85% on Se"}, {"frequency_cm-1": 281, "part_pm_per_V": -0.19, "kinetic_energy": "73% on Al and 27% on Se"}, {"frequency_cm-1": 354, "part_pm_per_V": -0.13, "kinetic_energy": "73% on Al and 25% on As"}]}, "r_pm_per_V": {"r51": 1.29, "r23": -1.23, "r42": -1.22, "r13": 1.07, "r33": 0.44}, "electrons_parts_pm_per_V": {"r51": 1.48, "r23": -1.67, "r42": -1.66, "r13": 1.47, "r33": 0.43}, "ions_parts_pm_per_V": {"r51": -0.19, "r23": 0.44, "r42": 0.44, "r13": -0.4, "r33": 0.01}, "refractive_indices_for_light_polarised": {"along a": 2.567, "along b": 2.552, "along c": 2.555}}, "structure": {"cell": {"a": 3.923, "b": 11.793, "c": 5.609}, "sites": [["Al", "1a", 0, 0, 0], ["Al", "2g", 0, 0.3412, 0.0043], ["Al", "2h", 0.5, 0.1637, 0.5115], ["As", "2g", 0, 0.1695, 0.2539], ["P", "1c", 0.5, 0, 0.7572], ["Se", "1b", 0, 0.5, 0.2478], ["Se", "2h", 0.5, 0.3379, 0.7401]], "relaxed_in": "r²SCAN", "starting_structure": "a calculated one, made by putting other elements into a structure from the Materials Project or the Crystallography Open Database and relaxing it with the learned potential PET-OMat"}, "ground_state": {"method": "r²SCAN", "program": "dft", "energy_above_hull_meV_per_atom": 6, "magnetic_order": "none"}, "notes_on_the_results": {"notes": ["The electrons' response keeps r²SCAN's own gap, which is about 1.5 eV on its k-mesh, though a mesh can miss the band edges. The cell is clamped, as above its acoustic resonances, so the part that a piezoelectric strain adds is left out.", "The product n³r is largest for about the same light and field as r.", "The ratio of n³r to the clamped permittivity along the field is largest for about the same light and field as r."]}, "run_times": {"this_property": ["r²SCAN DFPT Raman tensors and χ⁽²⁾ with their ground state (11 atoms, 48 k-points, 352-point k-mesh for the density and further k-points of its own for the field's response): 3.1 min on 16 vCPUs (AMD EPYC).", "r²SCAN DFPT Γ-point phonons, permittivity and Born charges with their ground state (11 atoms, 64 k-points, further k-points of its own for the field's response): 60 s on 16 vCPUs (AMD EPYC).", "Together these used 66 vCPU-minutes."]}}